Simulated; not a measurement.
{"formula": "SrPdAs", "space_group": "P-6m2", "property": "plasma frequency and Fermi velocity", "method": {"name": "r²SCAN", "program": "The DFT code and BoltzTraP2 26.3.1", "known_error": "In our tests on 28 metals, its plasma frequencies missed the measured ones by 13% in the median and were mostly too high, most of all in the magnets Fe and FeSn, at 1.7 and 2.6 times the measured."}, "notes": ["BoltzTraP2 interpolated the bands from 192 irreducible k-points. The sums over the Fermi surface are at 300 K, without spin–orbit coupling. The plasma frequency is Drude's, unscreened. All electrons are taken to have one mean free path λ, which isn't calculated. Correlations that make electrons heavier are left out."], "structure": {"cell": {"a": 4.287, "c": 13.393}, "sites": [["Sr", "1a", 0, 0, 0], ["Sr", "2g", 0, 0, 0.3338], ["Pd", "1d", "1/3", "2/3", 0.5], ["Pd", "2i", "2/3", "1/3", 0.1662], ["As", "1f", "2/3", "1/3", 0.5], ["As", "2h", "1/3", "2/3", 0.1668]], "relaxed_in": "r²SCAN", "starting_structure": "a calculated one from the Alexandria database"}, "values": {"plasma_frequency_eV": 4.7, "rms_fermi_velocity_1e5_m_per_s": 6.42, "resistivity_times_mean_free_path_1e-16_ohm_m2": 17.0, "lowest_plasma_frequency_eV": 0.62, "highest_plasma_frequency_eV": 5.74, "resistivity_times_mean_free_path_along_best_axis_1e-16_ohm_m2": 11.5, "resistivity_times_mean_free_path_along_worst_axis_1e-16_ohm_m2": 575}, "ground_state": {"method": "r²SCAN", "program": "dft", "energy_above_hull_meV_per_atom": 0, "magnetic_order": "none"}, "notes_on_the_results": {"notes": ["The plasma frequency is 5.74 eV in the ab plane and 0.62 along c, with a root mean square of 4.70. On their own k-mesh, these sums have 0.49 states per eV and atom at the Fermi level.", "The resistivity times λ is 11.5 × 10⁻¹⁶ Ω m² in the ab plane and 575 along c, with a harmonic mean of 17.0."]}, "run_times": {"this_property": ["r²SCAN single point with band energies, 2 runs (9 atoms, 243 k-points): 24 s (bands at 81 k-points) and 25 s (bands at 48 k-points) on 4 vCPUs.", "r²SCAN single point with band energies, 3 runs (9 atoms, 243 k-points): from 11 s (bands at 192 k-points) to 32 s (bands at 320 k-points) on 16 vCPUs, summing to 61 s.", "BoltzTraP2, band interpolation and Boltzmann transport, 3 runs (9 atoms, 6 bands): from 5 s (81 irreducible k-points) to 6 s (192 irreducible k-points) on 4 vCPUs (Intel Xeon), summing to 17 s.", "Together these used 21 vCPU-minutes."]}}